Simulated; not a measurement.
{"film": "NiAl", "face": "NiAl(100)", "precursor": "Ni(CH2CHCH2)2", "co_reactants": ["Al(C2H5)3"], "about": "A calculated cycle of thermal atomic layer deposition (ALD), in growth on one face of the film itself, so it says nothing of nucleation on another material. Its values are calculated, and use a measurement only where they say so. The precursor and the process may never have been tried, and volatility wasn't calculated. * marks an adsorbed species, (g) a gas and (s) a solid. Formulas show which atoms are joined, and no multiple bonds.", "caveat": "In rev-vdW-DF2's tests of this slab with Cl, CO and an adatom, a finer k-mesh than the energies' moved an energy of adsorption by up to 0.02 eV (1.4%), a wider cell (where the site was the same) by 0.007 eV (0.4%), and more held layers by 0.03 eV (1.9%), where the percentages are of those energies' mean size.", "series": ["Thermal ALD on NiAl(100) with Al(C2H5)3, in which the metal's precursor changes", "Thermal ALD on NiAl(100) from Ni(CH2CHCH2)2, in which the co-reactant changes", "Thermal ALD from Ni(CH2CHCH2)2 and Al(C2H5)3, in which the film or its face changes"], "conditions": "Ni(CH2CHCH2)2 at 10 Pa for 2 s, then Al(C2H5)3 at 100 Pa for 10 s, each followed by 5 s in vacuum. Single Al(C2H5)3 units are in equilibrium with larger molecules, which are taken to land as such units with no barrier.", "method": {"slab": "The slab was cut from the crystal at rev-vdW-DF2's lattice (a = 2.881 Å), and is 8.6 Å thick, with its lowest 57% of atoms held and Al outermost. In rev-vdW-DF2 its surface energy is 26% above that of the lowest face that was tried, (110), at chemical potentials midway between those of the film's equilibria with its two neighbouring solids.", "dft": "Plane-wave PAW DFT in our DFT code. Each adsorbed fragment and each step was calculated alone on a slab about 11 to 14 Å wide. Learned potentials proposed poses and paths, and rev-vdW-DF2 gave the structures and the adsorbates' harmonic vibrations. r²SCAN+rVV10, optB88-vdW and RPBE are single points on those. optB88-vdW is close kin to rev-vdW-DF2, so their agreement shows little. RPBE has no dispersion, and can leave a molecule unbound on those structures, which acts as a false barrier to its landing, so its kinetics means little for bulky precursors.", "network": "The steps were listed by rule: the loss of each ligand, the scissions of small fragments, chosen transfers of H and of ligands, and the ways to volatile products. A step outside that list may be faster. A metal complex or silane that any of our cycles doses is taken only in the pose in which it lands, even where a step makes it on the face. Some have a form that is lower by 0.2 to about 2 eV, so such a step can be far too slow. A larger ligand breaks down only by the one or two routes that a rough search with the learned potential PET-MAD found easiest, and takes H in one order. That choice matters: for one Ru precursor, adding other cycles' carbon fragments cut the growth 7 to 600 times, and the precursor's own deposition thousands of times. The co-reactant by itself runs on all this cycle's steps, which depend on the precursor's ligands, so its own deposit, and whether growth counts as self-limited, can differ greatly between cycles on one face.", "rates": "Harmonic transition-state theory, on the adsorbates' own modes less a saddle's lowest, with those under 50 cm⁻¹ raised to that, and ideal gases with their full entropy. There's no tunnelling, and equivalent paths count once. Diffusion and a molecule's landing in its adsorbed state are assumed to have no barrier. An atom joins or leaves a solid, with no barrier, as a bare adatom. On a flat face a lone one usually lies well above the solid, so the last ligand may leave more easily at a real step or island. A metal atom can also do so with one of the face's O, as at a kink, and in a further run with one halogen. Either can give etching, which may or may not be real. Where DFT's layers of a compound film's own elements, or of Al or Zn, gather into islands, atoms also pass straight between those and the solids, which can speed etching as well as growth, though a step's values are a lone adatom's. Other atoms first have to leave theirs.", "simulation": "Our own mean-field rate equations, with 15 sites a nm² and nothing fitted to measurements, ran from the clean face for up to 100 cycles. Residues can go on building up for thousands, so even a growth that isn't marked as still changing may later fall, or stop. By-products never return, one with a metal, Si or B but no C or H leaves no faster than its vapour pressure in that functional allows (where it isn't also a reactant, and the calculated solids and 100 Pa of O2 can make it up; RPBE's is often many powers of ten above the others', and can give false etching), and the face keeps its structure. In a cycle, residues stay on top and block the face, and a solid that their chemical potentials favour is only noted. The precursor was also run by itself, on the steps that all its cycles on this face share, and once more with its metal's carbides, nitrides, oxides and phosphides free to grow and one atomic layer of the film within reach. Any carbon of its own can also become graphite, with no barrier, in a third such run, and in no other. In those three its own O, and its N except on a nitride, are crowded as its other fragments are. No other solid has a surface of its own, so the model can miss the growth of an oxide that ends a real window. The cycles ended sooner only where they repeated exactly, or were very slow to integrate. Any others are marked as still changing if their deposit varied by over 5% plus 0.005 atoms a nm² in the last 30, unless they swing. A swing's mean can depend on the time steps. The metal and each calculated compound of the film's two elements can grow, with no barrier to nucleation or to mixing, though a bare metal atom reaches a compound only through its pure solid, and one atomic layer of the earlier film can react in each cycle, or in the whole of a reactant's run by itself. Many windows rest on that depth. Bare foreign adatoms that are under 1e-20 a site name no solid, unless the face also holds islands of them, or bare carbon chains.", "crowding": "A fragment's binding weakens as in DFT's layers of it, or of one with the same two or more atoms other than H, and steeply beyond the densest, which a small cell can make too sharp for a large ligand. Any other, and NH3, is raised by the layer's spreading pressure times its van der Waals footprint, and if it's volatile by at most its binding. Any attraction in DFT's layers is left out, unless single atoms gather into islands. A gas with a calculated vapour pressure counts as volatile above 1e-4 Pa, a sharp switch that can itself start or stop the growth. Only this cycle's own layers lend their curves, so another cycle on this face may crowd the same fragment differently. A molecule that may lie on top of the layer takes almost no room, so one that evaporates slowly can pile up past a layer. A metal complex's saddle is raised as its reactants are, and any other by the mean of its two sides. There are no hydrogen bonds between unlike species, so NH3 and H2O are hindered too much. In 5678 of our rev-vdW-DF2 calculations of a fragment or a saddle in a layer of another, made after this rule was chosen, the mean rise was 0.52 eV, and 0.80 eV by this rule, whose mean error was 0.50 eV (77% of the rises' mean size). 40% of those layers were of O, CO, Cl or F, and 75% on pure metals. A full layer can jam, since a step's products need their whole size in it, which can give a false lack of growth. Growth can be very sensitive to those sizes: making one residue 7% smaller cut one cycle's a hundredfold, and giving fragments that differ only in H their own sizes, in place of one, moved some onsets by over 200 K, in several functionals alike. The model also assumes that H crowds only H, that bare metal atoms crowd only each other, that a co-reactant's own O, N, halogen, Si, B, Al or Zn species crowd only each other (but for O beside a halide or oxide precursor), and that all the rest crowd each other. In DFT's layers those groups do crowd each other. The assumption stands in for a real layer's defects and for reactions on top of it, so the groups' amounts can add up to more than a real face holds. One further run has a single group. Where a layer was calculated in two cells, and its lone fragment binds more strongly in the wider one than in the narrower, that gain is left out, as is any smaller repulsion."}, "checks_against_measurements": ["This model missed our pass mark against published processes (70% of each outcome right, and temperatures within 50 K, better than guessing their median and 75% in order). So did an earlier version, whose cases guided its changes. It ran at its own doses, on flat faces, and is fitted to no case, but wasn't built blind to any. Growth counted, self-limited or not, at any temperature that the paper tried, unless one foreign solid stayed favoured. The figures are rev-vdW-DF2's. Its new cases are too few for a pass. Of 6 processes that grew the metal, it grew it in 3, but all of those are just old cases with one more dose. In 6 that grew an oxide or a nitride, it grew no metal, but nothing else either. For 7 precursors, its temperatures of decomposition were a mean 219 K from the published ones (42% of the absolute temperature; +162 K with its sign), or 120 K (23%; +40 K) if their carbon can become graphite, against 85 K for guessing their median. Many of the published ones are only upper bounds, and one is disputed. On the old cases, which are no test of the changes, it grew the metal in 19 of the 24 that did (RPBE in 4, and rev-vdW-DF2 in 2 if every adsorbate crowds every other), and wrongly in 3 of the 11 that didn't. It was off by 78 K (16%; +58 K) in 18 lowest reported temperatures of growth, against 47 K for guessing, and by 267 K (50%; +255 K) in 8 of decomposition, or 126 K (24%; +37 K) with graphite, against 86 K. Temperatures outside 50 to 650 °C count as those ends, and without graphite 9 of the 15 precursors didn't decompose below 650 °C. Most of the processes that grew the metal burn the ligands of Ru, Rh or Ir, and none confirms the model's growth from a chloride, or of a silicide or an aluminide.", "The model also missed our pass mark on published processes for Co, Cu, Ni, Pt, W and four nitrides, with no silicide or aluminide among them. They were listed beforehand, but the model was then changed after runs on closely related cycles, and a few weren't calculated. In rev-vdW-DF2 it grew the metal in 13 of 15 that did (7 if every adsorbate crowds every other, and 4 in RPBE), though two of those were only a Cu precursor's own decomposition. The count stayed at 13 until more of nitrogen's steps were added, which made it 14, but that came after these results had been seen, so the gain is no test. It grew the metal in just 2 of 12 more that had been set aside as poorer tests. It grew a conducting nitride in 2 of 10 that did, and only from 450 °C. Of 28 that gave an oxide, another nitride or nothing, it wrongly grew the conductor in 11 (4 with that crowding), and nothing in 14. With O₂ or O₃ as the only co-reactant, all 12 processes of Co, Cu, Ni and W really gave oxides, but it gave the metal in 7. It was off by a mean 122 K (23% of the absolute temperature; +89 K with its sign) in 11 lowest reported temperatures of growth, most of all on the nitrides, against 79 K for guessing their median. In 11 temperatures of decomposition, many only bounds and none on Cu or Ni, it was off by 264 K (51%; +264 K), or 135 K (26%; +84 K) with graphite, against 66 K. Those figures count as 650 °C the 2 that didn't grow below that, and the 7 that didn't decompose (1 with graphite).", "Against the tabulated enthalpies of 26 whole reactions of 12 precursors (halides, carbonyls and RuO₄), for each molecule of precursor, the mean absolute error was 1.57 eV (47% of the mean size) in rev-vdW-DF2, 1.59 (47%) in r²SCAN+rVV10, 1.94 (57%) in optB88-vdW and 1.76 (52%) in RPBE. Every one was too far uphill in every method, so the methods' spread doesn't show this error. VASP repeated three of them in all but RPBE, and was a further 0.05 to 0.36 eV uphill (2% to 13% of the error). In rev-vdW-DF2, 93 differences between them of over 0.3 eV (5.1 on average) were 15% off, and 95% had the right sign. So rev-vdW-DF2 missed our pass mark (0.5 eV and 15%). For 3 that burn two precursors' ligands, the mean absolute error was 5.53 eV (8.9% of the mean size) in rev-vdW-DF2, 4.46 (7.1%) in r²SCAN+rVV10, 5.67 (9.1%) in optB88-vdW and 4.88 (7.8%) in RPBE. So rev-vdW-DF2 missed our pass mark (the same).", "Against 15 barriers of small molecules on Ru, Rh, Ir and NiAl, derived from measurements (three are those of functionals that match molecular beams, one of them RPBE), the mean absolute error was 0.41 eV (46% of the mean size) in rev-vdW-DF2, 0.50 (55%) in r²SCAN+rVV10, 0.35 (39%) in optB88-vdW and 0.16 (18%) in RPBE. On average rev-vdW-DF2 put the 7 from the gas 0.56 eV (77%) too low, the 5 splittings on the surface 0.29 eV (31%) too low and the 3 recombinations 0.28 eV (22%) too high. In rev-vdW-DF2, 29 differences between them of over 0.2 eV (0.87 on average) were 58% off, and 86% had the right sign. So rev-vdW-DF2 missed our pass mark (0.2 eV and 25%, with differences under 50% off and 85% right in sign). RPBE met it. Trends between faces are barely tested. No measured case had a halogen, a precursor or a large ligand, or was on Mo or a silicide.", "Against 9 binding energies of H, O and small molecules on Ru, Rh and Ir, derived from measurements, the mean absolute error was 0.33 eV (29% of the mean size) in rev-vdW-DF2, 0.49 (43%) in r²SCAN+rVV10, 0.33 (29%) in optB88-vdW and 0.29 (25%) in RPBE. In rev-vdW-DF2, all of them were too strong. RPBE's error is mostly that of NH₃ and two alkanes, which it binds too weakly or not at all. In rev-vdW-DF2, 7 differences between them of over 0.2 eV (0.61 on average) were 25% off, and 100% had the right sign. So rev-vdW-DF2 missed our pass mark (0.2 eV and 25%, with differences under 50% off and 85% right in sign). Trends between faces are barely tested. No measured case had a halogen, a precursor or a large ligand, or was on Mo or a compound."], "this_network": {"fragments": 35, "steps": {"with a saddle": 48, "with no saddle on their lowest proposed path": 1, "with an estimated top": 2}, "layers": 10}, "how_steps_are_given": "Each functional's list is the reaction energy and the barrier (electronic, in eV), and log10 of the rate constant per second at 200, 300 and 400 °C. All are for the bare face, and count from reactants that lie apart, so crowding changes them. A rate is the constant times each reactant's coverage, and a landing's is for one site at its dose's pressure. The bonds and the prefactor are rev-vdW-DF2's, and the prefactor goes with the electronic barrier at 300 °C. The lists of fastest steps rank only scissions, chosen transfers and desorption, and not additions or most other reverse steps, which may be faster.", "cycle": {"simulation": "rev-vdW-DF2's at 400 °C", "outcome": "no growth of NiAl, with solid C favoured; the co-reactant by itself, from the clean face, goes on depositing its own metal", "route": "A closed route for one unit of film, which doesn't run at any useful rate. It's pieced together from the commonest steps in any of that simulation's cycles, with a preference for taking up a co-reactant and for ordinary by-products.", "net": {"reaction": "3 Al(C2H5)3(g) + Ni(CH2CHCH2)2(g) → NiAl(s) + 2 Al(CH2CHCH2)(C2H5)2(g) + 5 C2H4(g) + 5/2 H2(g)", "electronic energy, and free energy at 200, 300 and 400 °C with each gas at 1 bar, in eV": {"rev-vdW-DF2": [2.23, -1.73, -2.42, -3.11], "r²SCAN+rVV10": [2.61, -1.35, -2.05, -2.73], "optB88-vdW": [2.27, -1.69, -2.38, -3.07], "RPBE": [2.11, -1.85, -2.55, -3.23]}, "agreement": "The functionals agree on the sign at 300 °C, where they differ by up to 0.50 eV, or 21% of its mean size.", "by_other_methods": {"about": "Enthalpy at 298 K, partly from measurement. The gases and the solid's free atoms are in each method, in Gaussians, with rev-vdW-DF2's vibrations. The atoms condense by their elements' measured enthalpies of sublimation (CRC Handbook, 2000), and a compound forms from its elements in rev-vdW-DF2. It has no spin–orbit coupling, whose lowering of a heavy atom would put deposition further downhill. No rate or simulation uses it. Against the tabulated enthalpies of 12 reductions of gaseous halides and oxides by H₂, the mean absolute error was 0.46 eV (20% of the mean size) in ωB97M-V, 0.55 (23%) in ωB97M(2) and 0.35 (15%) in CCSD(T). So ωB97M-V missed our pass mark (0.5 eV and 15%). On the 26 reactions by which the slabs' methods were checked, the mean absolute error was 0.72 eV (21% of the mean size) in ωB97M-V, 0.85 (25%) in ωB97M(2) and 0.32 (9.4%) in CCSD(T). On the 3 that burn ligands, the mean absolute error was 1.68 eV (2.7% of the mean size) in ωB97M-V, 1.68 (2.7%) in ωB97M(2) and 0.32 (2.1%) in CCSD(T) (on the 1 that gave a value). No scored case had Rh or Ir. The double hybrid ωB97M(2) can break down on Ni and Co complexes: it gives 4.0 eV for Ni(CO)4 → Ni + 4 CO, over twice CCSD(T)'s 1.9. No scored case had Co.", "enthalpy_at_25_°C_eV": {"CCSD(T)": 1.95, "ωB97M-V": 1.34, "ωB97M(2)": 3.18}}}, "doses": [{"dose": "Ni(CH2CHCH2)2", "sum": "Ni(CH2CHCH2)2(g) + 3 Al* → NiAl(s) + 2 Al(CH2CHCH2)*", "steps": [{"step": "Ni(CH2CHCH2)2(g) → Ni(CH2CHCH2)2*", "rev-vdW-DF2": [-3.7, 0.0, 3.8, 3.8, 3.8], "r²SCAN+rVV10": [-3.99, 0.0, 3.8, 3.8, 3.8], "optB88-vdW": [-3.73, 0.0, 3.8, 3.8, 3.8], "RPBE": [-2.12, 0.0, 3.8, 3.8, 3.8]}, {"step": "Ni(CH2CHCH2)2* → Ni(CH2CHCH2)* + CH2CHCH2*", "rev-vdW-DF2": [-1.14, 0.0, 13.0, 13.1, 13.1], "r²SCAN+rVV10": [-1.11, 0.0, 13.0, 13.1, 13.1], "optB88-vdW": [-1.18, 0.0, 13.0, 13.1, 13.1], "RPBE": [-1.3, 0.0, 13.0, 13.1, 13.1], "bonds_at_the_saddle": "Ni–C 2.76 Å", "log10_prefactor": 13.1}, {"step": "Ni(CH2CHCH2)* → Ni* + CH2CHCH2*", "rev-vdW-DF2": [-0.05, 0.8, 4.7, 6.1, 7.1], "r²SCAN+rVV10": [0.27, 1.09, 1.5, 3.5, 4.9], "optB88-vdW": [-0.21, 0.69, 5.8, 7.1, 7.9], "RPBE": [-0.12, 0.78, 4.9, 6.3, 7.3], "bonds_at_the_saddle": "Ni–C 2.83 Å", "log10_prefactor": 13.1}, {"step": "Al* + CH2CHCH2* → Al(CH2CHCH2)*", "times": "2", "rev-vdW-DF2": [0.86, 1.17, 1.1, 3.4, 4.9], "r²SCAN+rVV10": [0.84, 1.23, 0.4, 2.8, 4.4], "optB88-vdW": [0.92, 1.17, 1.0, 3.3, 4.9], "RPBE": [0.96, 0.96, 3.0, 4.8, 6.1], "bonds_at_the_saddle": "Al–C 2.74 Å", "log10_prefactor": 13.6}, {"step": "Ni* → Ni(s)", "reaction_energy_eV": {"rev-vdW-DF2": 0.21, "r²SCAN+rVV10": -0.05, "optB88-vdW": 0.28, "RPBE": 0.38}}, {"step": "Ni(s) + Al* → NiAl(s)", "reaction_energy_eV": {"rev-vdW-DF2": -0.79, "r²SCAN+rVV10": -0.84, "optB88-vdW": -0.71, "RPBE": -0.78}}]}, {"dose": "Al(C2H5)3", "sum": "3 Al(C2H5)3(g) + 2 Al(CH2CHCH2)* → 2 Al(CH2CHCH2)(C2H5)2(g) + 3 Al* + 5 C2H4(g) + 5/2 H2(g)", "steps": [{"step": "Al(C2H5)3(g) → Al(C2H5)3*", "times": "3", "rev-vdW-DF2": [-1.5, 0.0, 4.9, 4.8, 4.8], "r²SCAN+rVV10": [-1.7, 0.0, 4.9, 4.8, 4.8], "optB88-vdW": [-1.53, 0.0, 4.9, 4.8, 4.8], "RPBE": [-0.19, 0.0, 0.9, 0.8, 0.7]}, {"step": "Al(C2H5)3* → Al(C2H5)2* + C2H5*", "times": "3", "note": "Its lowest proposed path had no saddle. Any further barrier is the height of a pose on that path over the lowest one. In DFT further bonds parted beyond its top.", "rev-vdW-DF2": [-1.06, 0.0, 13.0, 13.1, 13.1], "r²SCAN+rVV10": [-1.05, 0.0, 13.0, 13.1, 13.1], "optB88-vdW": [-1.06, 0.0, 13.0, 13.1, 13.1], "RPBE": [-1.25, 0.0, 13.0, 13.1, 13.1], "log10_prefactor": 13.1}, {"step": "Al(C2H5)2* → Al(C2H5)* + C2H5*", "times": "3", "rev-vdW-DF2": [-0.82, 0.1, 11.3, 11.5, 11.6], "r²SCAN+rVV10": [-0.79, 0.21, 10.2, 10.6, 10.8], "optB88-vdW": [-0.87, 0.07, 11.6, 11.8, 11.9], "RPBE": [-1.02, 0.09, 11.5, 11.6, 11.7], "bonds_at_the_saddle": "Al–C 2.99 Å", "log10_prefactor": 12.4}, {"step": "Al(C2H5)* → Al* + C2H5*", "times": "3", "rev-vdW-DF2": [-0.29, 0.66, 5.3, 6.5, 7.3], "r²SCAN+rVV10": [-0.33, 0.71, 4.9, 6.1, 7.0], "optB88-vdW": [-0.28, 0.71, 4.9, 6.1, 7.0], "RPBE": [0.02, 1.06, 1.1, 3.0, 4.3], "bonds_at_the_saddle": "Al–C 2.70 Å", "log10_prefactor": 12.4}, {"step": "Al(CH2CHCH2)* + C2H5* → Al(CH2CHCH2)(C2H5)*", "times": "2", "rev-vdW-DF2": [0.17, 1.16, 0.0, 2.2, 3.7], "r²SCAN+rVV10": [0.18, 1.22, -0.6, 1.7, 3.3], "optB88-vdW": [0.16, 1.15, 0.2, 2.3, 3.8], "RPBE": [-0.06, 1.2, -0.4, 1.8, 3.4], "bonds_at_the_saddle": "Al–C 2.39 Å", "log10_prefactor": 12.4}, {"step": "Al(CH2CHCH2)(C2H5)* + C2H5* → Al(CH2CHCH2)(C2H5)2*", "times": "2", "rev-vdW-DF2": [0.71, -0.7, 1.6, 3.1], "r²SCAN+rVV10": [0.76, 1.32, -1.5, 0.9, 2.5], "optB88-vdW": [0.66, 1.21, -0.3, 1.8, 3.4], "RPBE": [1.01, 1.5, -3.5, -0.8, 1.1], "bonds_at_the_saddle": "Al–C 3.55 Å", "log10_prefactor": 12.4}, {"step": "Al(CH2CHCH2)(C2H5)2* → Al(CH2CHCH2)(C2H5)2(g)", "times": "2", "rev-vdW-DF2": [2.78, 2.78, -9.9, -4.7, -1.1], "r²SCAN+rVV10": [2.91, 2.91, -11.4, -5.9, -2.1], "optB88-vdW": [2.89, 2.89, -11.1, -5.7, -1.9], "RPBE": [1.22, 1.22, 6.7, 9.0, 10.5], "log10_prefactor": 19.7}, {"step": "C2H5* → C2H4* + H*", "times": "5", "rev-vdW-DF2": [-0.39, 1.01, 2.9, 4.5, 5.6], "r²SCAN+rVV10": [-0.39, 1.05, 2.6, 4.2, 5.3], "optB88-vdW": [-0.44, 2.3, 4.0, 5.1], "RPBE": [-0.24, 1.19, 1.1, 3.0, 4.3], "bonds_at_the_saddle": "C–H 1.57 Å", "log10_prefactor": 13.4}, {"step": "C2H4* → C2H4(g)", "times": "5", "rev-vdW-DF2": [1.8, 1.8, -2.3, 0.9, 3.2], "r²SCAN+rVV10": [1.92, 1.92, -3.7, -0.2, 2.2], "optB88-vdW": [1.85, 1.85, -2.9, 0.5, 2.8], "RPBE": [1.25, 1.25, 3.5, 5.8, 7.3], "log10_prefactor": 16.7}, {"step": "2 H* → H2*", "times": "5/2", "rev-vdW-DF2": [1.0, 1.2, 0.7, 2.9, 4.5], "r²SCAN+rVV10": [1.13, 1.35, -0.9, 1.6, 3.4], "optB88-vdW": [1.28, -0.2, 2.2, 3.9], "RPBE": [0.84, 1.16, 1.1, 3.3, 4.8], "bonds_at_the_saddle": "H–H 0.83 Å", "log10_prefactor": 13.5}, {"step": "H2* → H2(g)", "times": "5/2", "rev-vdW-DF2": [0.04, 0.04, 11.3, 11.2, 11.1], "r²SCAN+rVV10": [0.03, 0.03, 11.4, 11.3, 11.2], "optB88-vdW": [0.05, 0.05, 11.2, 11.1, 11.0], "RPBE": [0.0, 0.0, 11.7, 11.5, 11.4], "log10_prefactor": 11.5}]}]}, "competing_reactions": {"fastest_steps_of_each_reactant_and_ligand": {"Ni(CH2CHCH2)2*": [{"step": "Ni(CH2CHCH2)2* → Ni(CH2CHCH2)* + CH2CHCH2*", "values": "as above"}, {"step": "Ni(CH2CHCH2)2* → Ni(CH2CHCH2)(CH2CHCH)* + H*", "rev-vdW-DF2": [-0.74, 0.75, 6.8, 7.9, 8.8], "r²SCAN+rVV10": [-0.78, 0.74, 6.8, 8.0, 8.8], "optB88-vdW": [-0.82, 0.78, 6.5, 7.7, 8.6], "RPBE": [-0.73, 0.81, 6.2, 7.5, 8.4], "bonds_at_the_saddle": "C–H 1.62 Å", "log10_prefactor": 14.5}, {"step": "Ni(CH2CHCH2)2* + H* → Ni(CH2CHCH2)* + CH3CHCH2*", "note": "Its top isn't a converged saddle, but is held where a learned potential's was.", "rev-vdW-DF2": [-0.81, 2.7, 4.7, 6.2], "r²SCAN+rVV10": [-0.76, 1.16, 1.7, 3.9, 5.5], "optB88-vdW": [-0.8, 1.04, 3.0, 5.0, 6.4], "RPBE": [-1.13, 0.86, 4.8, 6.5, 7.7], "log10_prefactor": 14.1}, {"step": "Ni(CH2CHCH2)2* → Ni(CH2CHCH2)2(g)", "rev-vdW-DF2": [3.7, 3.7, -20.7, -13.8, -9.0], "r²SCAN+rVV10": [3.99, 3.99, -23.8, -16.4, -11.2], "optB88-vdW": [3.73, 3.73, -21.1, -14.1, -9.3], "RPBE": [2.12, 2.12, -3.9, 0.1, 2.8], "log10_prefactor": 18.7}], "Al(C2H5)3*": [{"step": "Al(C2H5)3* → Al(C2H5)2* + C2H5*", "values": "as above"}, {"step": "Al(C2H5)3* → Al(C2H5)3(g)", "rev-vdW-DF2": [1.5, 1.5, 3.0, 5.6, 7.5], "r²SCAN+rVV10": [1.7, 1.7, 0.9, 3.9, 6.0], "optB88-vdW": [1.53, 1.53, 2.7, 5.4, 7.3], "RPBE": [0.19, 0.19, 13.0, 13.1, 13.1], "log10_prefactor": 18.8}], "CH2CHCH2*": [{"step": "CH2CHCH2* → CH2CHCH* + H*", "rev-vdW-DF2": [-0.01, 1.28, 1.6, 3.7, 5.2], "r²SCAN+rVV10": [0.04, 1.34, 1.0, 3.2, 4.8], "optB88-vdW": [-0.06, 1.29, 1.4, 3.6, 5.1], "RPBE": [0.08, 1.29, 1.5, 3.6, 5.1], "bonds_at_the_saddle": "C–H 1.57 Å", "log10_prefactor": 15.0}], "C2H5*": [{"step": "C2H5* → C2H4* + H*", "values": "as above"}, {"step": "C2H5* → CH3CH* + H*", "rev-vdW-DF2": [-0.15, 1.28, 0.4, 2.5, 4.0], "r²SCAN+rVV10": [-0.12, 1.34, -0.3, 2.0, 3.5], "optB88-vdW": [-0.2, 1.32, -0.1, 2.1, 3.6], "RPBE": [-0.05, 1.38, -0.7, 1.6, 3.2], "bonds_at_the_saddle": "C–H 1.62 Å", "log10_prefactor": 13.7}, {"step": "C2H5* → CH2* + CH3*", "rev-vdW-DF2": [-0.59, 1.72, -4.5, -1.4, 0.7], "r²SCAN+rVV10": [-0.64, 1.81, -5.5, -2.2, 0.1], "optB88-vdW": [-0.67, 1.72, -4.5, -1.4, 0.7], "RPBE": [-0.54, 1.86, -5.9, -2.6, -0.3], "bonds_at_the_saddle": "C–C 2.16 Å", "log10_prefactor": 13.7}]}, "the_precursor_alone": {"about": "One dose and purge of the precursor on the clean face at 400 °C, in rev-vdW-DF2's simulation.", "gases_given_off_less_taken_up_per_nm2": {"H2(g)": 5.0, "Ni(CH2CHCH2)2(g)": -3.4, "CH3CHCH2(g)": 0.044}, "left_on_each_nm2": {"Ni*": 5.2, "CHCHCH*": 5.0, "Al(CH2CHCH2)*": 1.9}, "one_of_its_routes": "Ni(CH2CHCH2)2(g) → Ni* + 2 CHCHCH* + 2 H2(g)", "steps": [{"step": "Ni(CH2CHCH2)2(g) → Ni(CH2CHCH2)2*", "values": "as above"}, {"step": "Ni(CH2CHCH2)2* → Ni(CH2CHCH2)* + CH2CHCH2*", "values": "as above"}, {"step": "Ni(CH2CHCH2)* → Ni(CH2CHCH)* + H*", "rev-vdW-DF2": [-0.04, 0.85, 5.7, 7.0, 7.9], "r²SCAN+rVV10": [-0.02, 0.91, 5.0, 6.4, 7.4], "optB88-vdW": [-0.12, 0.84, 5.7, 7.0, 7.9], "RPBE": [-0.03, 0.93, 4.8, 6.2, 7.3], "bonds_at_the_saddle": "C–H 1.66 Å", "log10_prefactor": 14.4}, {"step": "Ni(CH2CHCH)* → Ni* + CH2CHCH*", "rev-vdW-DF2": [-0.01, 0.45, 8.5, 9.3, 9.9], "r²SCAN+rVV10": [0.32, 0.66, 6.3, 7.5, 8.3], "optB88-vdW": [-0.15, 0.37, 9.4, 10.0, 10.5], "RPBE": [-0.01, 0.5, 8.0, 8.9, 9.5], "bonds_at_the_saddle": "Ni–C 2.71 Å", "log10_prefactor": 13.3}, {"step": "CH2CHCH2* → CH2CHCH* + H*", "values": "as above"}, {"step": "CH2CHCH* → CHCHCH* + H*", "times": "2", "rev-vdW-DF2": [-0.62, 0.88, 5.4, 6.9, 7.9], "r²SCAN+rVV10": [-0.79, 0.89, 5.3, 6.8, 7.8], "optB88-vdW": [-0.67, 0.88, 5.5, 6.9, 7.9], "RPBE": [-0.6, 0.88, 5.4, 6.9, 7.9], "bonds_at_the_saddle": "C–H 1.64 Å", "log10_prefactor": 14.6}, {"step": "2 H* → H2*", "times": "2", "values": "as above"}, {"step": "H2* → H2(g)", "times": "2", "values": "as above"}]}, "by_thermodynamics": {"about": "Each reactant's most favourable overall reaction by itself or with the film, whatever its rate, among the calculated solids and this network's gases, by rev-vdW-DF2's free energy at 300 °C.", "Ni(CH2CHCH2)2": {"reaction": "3/2 NiAl(s) + Ni(CH2CHCH2)2(g) → 1/2 Ni5Al3(s) + 7/2 C(s) + 5/2 CH4(g)", "electronic energy, and free energy at 200, 300 and 400 °C with each gas at 1 bar, in eV": {"rev-vdW-DF2": [-4.17, -4.91, -5.05, -5.19], "r²SCAN+rVV10": [-4.21, -4.95, -5.09, -5.23], "optB88-vdW": [-4.21, -4.95, -5.1, -5.23], "RPBE": [-3.55, -4.29, -4.43, -4.57]}, "agreement": "The functionals agree on the sign at 300 °C, where they differ by up to 0.67 eV, or 14% of its mean size."}, "Al(C2H5)3": {"reaction": "2 NiAl(s) + Al(C2H5)3(g) → Ni2Al3(s) + 9/4 C(s) + 15/4 CH4(g)", "electronic energy, and free energy at 200, 300 and 400 °C with each gas at 1 bar, in eV": {"rev-vdW-DF2": [-2.68, -4.12, -4.39, -4.65], "r²SCAN+rVV10": [-2.75, -4.18, -4.45, -4.71], "optB88-vdW": [-2.64, -4.08, -4.34, -4.6], "RPBE": [-2.52, -3.95, -4.22, -4.48]}, "agreement": "The functionals agree on the sign at 300 °C, where they differ by up to 0.23 eV, or 5% of its mean size."}}, "decomposition_in_the_gas": {"method": "Single points in Gaussian bases in our DFT code, on PBE0-D3(BJ) structures, for the single steps that a search with the learned potential OrbMol-v2 found likeliest. Saddles have transition-state theory's rates, and bonds that break without one a ceiling, from rejoining at every collision. The rates are for 10 Pa of the vapour in 100 Pa of N2, and are forward ones alone, so less is lost where the products rejoin. Surfaces, chains and routes of several steps aren't counted, and can be far faster. Against 5 measured rates of silanes' and aluminium alkyls' eliminations at high pressure, the rates were off by a mean factor of 18.1 in ωB97M-V, 19.8 in PBE0-D3(BJ) and 86.0 in r²SCAN-D4. As free-energy barriers, in ωB97M-V, 8 differences between them of over 0.2 eV (0.68 on average) were 29% off, and 100% had the right sign. So ωB97M-V missed our pass mark (tenfold, with differences under 50% off and 85% right in sign). No transition metal's rate was checked, nor the slowing at low pressure. These rates aren't in the simulation.", "Ni(CH2CHCH2)2": {"fastest_at_400_°C": "Ni(CH2CHCH2)2 → Ni + CH2CHCH2CH2CHCH2", "doubts": ["Some of these results are doubtful; see the notes after them."], "log10 of a ceiling on the calculated channels' forward rate per second at 200, 300 and 400 °C": {"ωB97M-V": [-9.1, -4.5, -1.2], "PBE0-D3(BJ)": [-11.0, -6.0, -2.5], "r²SCAN-D4": [-18.6, -11.8, -7.0], "ωB97M(2)": [-25.7, -17.7, -12.1], "CCSD(T)": [-18.4, -12.1, -7.7]}, "notes_on_the_results": {"doubts": ["The fastest channel, Ni(CH2CHCH2)2 → Ni + CH2CHCH2CH2CHCH2, needs a change of spin, so its real rate may be lower by many powers of ten.", "ωB97M-V's energy of Ni(CH2CHCH2)2 → Ni + CH2CHCH2CH2CHCH2 is 84 kJ/mol below CCSD(T)'s 334 (both electronic), so the main value is unsure.", "The energy of Ni(CH2CHCH2)2 → Ni + CH2CHCH2CH2CHCH2 by ωB97M(2) lies 66 kJ/mol outside the other functionals' 250 to 357 (all electronic). Either side may be wrong."]}}, "Al(C2H5)3": {"fastest_at_400_°C": "Al(C2H5)3 → AlH(C2H5)2 + C2H4", "log10 of the calculated channels' forward rate per second at 200, 300 and 400 °C": {"ωB97M-V": [-1.5, 1.0, 2.8], "PBE0-D3(BJ)": [-0.8, 1.6, 3.3], "r²SCAN-D4": [0.5, 2.6, 4.2], "ωB97M(2)": [-2.0, 0.6, 2.4], "CCSD(T)": [-1.8, 0.8, 2.6]}}}}, "simulated_growth": {"about": "Simulated every 25 °C. Growth is the metal's atoms a nm² in the last cycle, and counts from 0.15. It's unlimited, as in chemical vapour deposition, if it's over 30 or if a dose of the precursor by itself still deposits over a quarter as much after 200 to 1,900 s of it, on the shared steps, which lack any traps or routes that this cycle's add. That deposit may then still be changing, by tenfold or more. What one reactant deposits otherwise is named at about that share, and etching is a net loss of the metal. Such rates assume an endless supply of gas. Self-limited growth needn't be saturated, since the cycle may clear the residues that stop a reactant by itself. A window is where growth is self-limited, the metal's share of the deposit is within 9 at.% of the film's, the precursor doesn't go on depositing with its residues, and no foreign solid is named. One is named only if it's favoured at the end of every dose (in unlimited growth, of the precursor's), among the elements and the incomplete set of compounds, nearly all binary, that were calculated. The face also has to hold over one atom a nm² of each of its foreign elements, even if only in whole ligands, so a solid may be favoured within a window too. Of several, the one that gains most for each of its atoms is named, though another may be more stable. Where the cycles swing, and no solid passes that test in all of them, one that passes it in over half of them is named. All four functionals put every checked deposition from a halide, a carbonyl or RuO4 too far uphill, by about half of its enthalpy's mean size, so a lack of growth, or etching, may be false even where they agree.", "doubt": "Any metal from the precursor by itself grows at this compound face's rates, though it would soon cover the face, so such growth may be false. The precursor's carbon has no sink in the model's main runs, so any that stays shuts the face, and limits the growth by assumption. A lack of deposition by the precursor alone, or a window's upper end, is therefore no sign that it's stable. In the other limit, if its carbon can also become graphite with no barrier, which may be too easy, the precursor alone first goes on depositing at 575 °C in rev-vdW-DF2. Only bare C atoms and chains become graphite, so any other fragments can jam the face, and delay that by over 100 K.", "rev-vdW-DF2": {"outcomes": {"50 °C": "no growth of NiAl", "75 °C": "no growth of NiAl; the co-reactant by itself, from the clean face, goes on depositing its own metal", "100 to 475 °C": "no growth of NiAl, with solid C favoured; the co-reactant by itself, from the clean face, goes on depositing its own metal", "500 to 525 °C": "the cycles deposit an excess of the co-reactant's metal, with solid C favoured; the co-reactant by itself, from the clean face, goes on depositing its own metal", "550 to 575 °C": "the cycles deposit an excess of the co-reactant's metal, off the film's composition, with solid C favoured; the co-reactant by itself, from the clean face, goes on depositing its own metal", "600 to 650 °C": "unlimited growth, off the film's composition, with solid C favoured; the co-reactant by itself, from the clean face, goes on depositing its own metal"}, "°C": [100, 150, 200, 250, 300, 350, 400], "Ni in a cycle": [0, 0, 0.0072, 0.016, 0, 0, 0], "Al in a cycle": [0, 0, 0.0081, 0.016, 0.0067, 0, 0.026], "Ni from the precursor alone, with no sink for its carbon": [0, 0, 0, 0, 0, 0, 0], "Ni from the precursor alone, if its residues can form solids, and its carbon graphite, with no barrier": [0, 0, 0, 0, 0, 0, 0], "atoms from Al(C2H5)3 alone, in one dose after a long exposure of the clean face": [5.7, 120, 1100, 28, 96, 120, 740], "still_changing_in_the_last_cycle": "225 to 275, 425 and 475 °C", "earlier_cycles_that_did_grow_where_the_last_doesn't,_if_ten_or_more": {"250 °C": 10, "300 °C": 10}, "C left in broken ligands by its first dose": [14, 14, 14, 14, 15, 15, 15], "at_400_°C_where_the_cycles_give_no_growth": {"left_on_each_nm2": {"Al*": 6.4, "CHCHCH*": 5.3, "Al(C2H5)*": 4.7}, "most_limiting_step": "None was found within a few cycles, but making CHCHCH* → C2H2* + CH* ten times faster both ways helps later. Over the last 20 of 200 more cycles the mean growth is 0.00035 with that haste, and 0.00011 without. No other step was followed so long."}}, "r²SCAN+rVV10": {"outcomes": {"50 to 75 °C": "no growth of NiAl", "100 °C": "no growth of NiAl; the co-reactant by itself, from the clean face, goes on depositing its own metal", "125 to 500 °C": "no growth of NiAl, with solid C favoured; the co-reactant by itself, from the clean face, goes on depositing its own metal", "525 to 575 °C": "the cycles deposit an excess of the co-reactant's metal, with solid C favoured; the co-reactant by itself, from the clean face, goes on depositing its own metal", "600 to 650 °C": "the cycles deposit an excess of the co-reactant's metal, off the film's composition, with solid C favoured; the co-reactant by itself, from the clean face, goes on depositing its own metal"}, "°C": [100, 150, 200, 250, 300, 350, 400], "Ni in a cycle": [0, 0, 0.02, 0, 0, 0, 0], "Al in a cycle": [0, 0, 0.021, 0, 0.011, 0.0098, 0.026], "Ni from the precursor alone, with no sink for its carbon": [0, 0, 0, 0, 0, 0, 0], "Ni from the precursor alone, if its residues can form solids, and its carbon graphite, with no barrier": [0, 0, 0, 0, 0, 0, 0], "atoms from Al(C2H5)3 alone, in one dose after a long exposure of the clean face": [0.73, 24, 380, 2400, 910, 770, 2400], "still_changing_in_the_last_cycle": "50, 175 to 200, 325 to 350, 425, 475 and 525 °C", "earlier_cycles_that_did_grow_where_the_last_doesn't,_if_ten_or_more": {"50 °C": 11, "225 °C": 12}, "C left in broken ligands by its first dose": [11, 14, 14, 15, 15, 15, 16], "at_400_°C_where_the_cycles_give_no_growth": {"left_on_each_nm2": {"Al*": 6.2, "CHCHCH*": 5.3, "Al(C2H5)*": 4.7}, "most_limiting_step": "The face is still slowly filling with C, of which the doses remove less than they bring."}}, "optB88-vdW": {"outcomes": {"50 to 75 °C": "no growth of NiAl", "100 to 475 °C": "no growth of NiAl, with solid C favoured; the co-reactant by itself, from the clean face, goes on depositing its own metal", "500 °C": "the cycles deposit an excess of the co-reactant's metal, with solid C favoured; the co-reactant by itself, from the clean face, goes on depositing its own metal", "525 °C": "growth, off the film's composition, with solid C favoured; the co-reactant by itself, from the clean face, goes on depositing its own metal", "550 °C": "the cycles deposit an excess of the co-reactant's metal, off the film's composition, with solid C favoured; the co-reactant by itself, from the clean face, goes on depositing its own metal", "575 to 600 °C": "unlimited growth, off the film's composition, with solid C favoured; the co-reactant by itself, from the clean face, goes on depositing its own metal", "625 to 650 °C": "unlimited growth, off the film's composition, with solid C favoured; the co-reactant by itself, from the clean face, goes on depositing its own metal; the precursor by itself deposits more if its residues can form Ni3C (which is unstable to its elements at 300 °C, and so stands for an impure film)"}, "°C": [100, 150, 200, 250, 300, 350, 400], "Ni in a cycle": [0, 0, 0, 0.012, 0.016, 0, 0], "Al in a cycle": [0, 0, 0, 0.013, 0.017, 0.023, 0], "Ni from the precursor alone, with no sink for its carbon": [0, 0, 0, 0, 0, 0, 0], "Ni from the precursor alone, if its residues can form solids, and its carbon graphite, with no barrier": [0, 0, 0, 0, 0, 0, 0], "atoms from Al(C2H5)3 alone, in one dose after a long exposure of the clean face": [0.73, 22, 240, 2.5, 19, 16, 81], "still_changing_in_the_last_cycle": "250, 300 to 350 and 450 to 475 °C", "earlier_cycles_that_did_grow_where_the_last_doesn't,_if_ten_or_more": {"350 °C": 12}, "C left in broken ligands by its first dose": [13, 14, 14, 15, 15, 15, 16], "at_400_°C_where_the_cycles_give_no_growth": {"left_on_each_nm2": {"CHCHCH*": 5.4, "Al*": 5.1, "Al(C2H5)*": 4.7}, "most_limiting_step": "None was found within a few cycles, but making CHCHCH* → C2H2* + CH* ten times faster both ways helps later. Over the last 20 of 200 more cycles the mean growth is 0.00086 with that haste, and 0.00021 without. No other step was followed so long."}}, "RPBE": {"outcomes": {"50 to 100 °C": "no growth of NiAl", "125 °C": "no growth of NiAl; the co-reactant by itself, from the clean face, goes on depositing its own metal", "150 to 175 °C": "no growth of NiAl, with solid C favoured", "200 to 525 °C": "no growth of NiAl, with solid C favoured; the co-reactant by itself, from the clean face, goes on depositing its own metal", "550 °C": "the cycles deposit an excess of the co-reactant's metal, with solid C favoured; the co-reactant by itself, from the clean face, goes on depositing its own metal", "575 to 600 °C": "unlimited growth, off the film's composition, with solid C favoured; the co-reactant by itself, from the clean face, goes on depositing its own metal", "625 °C": "unlimited growth, off the film's composition, with solid C favoured; the co-reactant by itself, from the clean face, goes on depositing its own metal; the precursor by itself deposits more if its residues can form Ni3C (which is unstable to its elements at 300 °C, and so stands for an impure film)", "650 °C": "unlimited growth, off the film's composition, with solid C favoured; the co-reactant by itself, from the clean face, goes on depositing its own metal"}, "°C": [100, 150, 200, 250, 300, 350, 400], "Ni in a cycle": [0, 0, 0, 0, 0, 0, 0.011], "Al in a cycle": [0, 0, 0, 0, 0, 0, 0.012], "Ni from the precursor alone, with no sink for its carbon": [0, 0, 0, 0, 0, 0, 0], "Ni from the precursor alone, if its residues can form solids, and its carbon graphite, with no barrier": [0, 0, 0, 0, 0, 0, 0], "atoms from Al(C2H5)3 alone, in one dose after a long exposure of the clean face": [0.1, 0.02, 0.48, 6.7, 12, 14, 17], "still_changing_in_the_last_cycle": "425 and 475 °C", "where_the_layer_swings_from_cycle_to_cycle_so_that_the_last_ones'_mean_is_given": "525 °C", "C left in broken ligands by its first dose": [12, 12, 12, 12, 12, 12, 12], "at_400_°C_where_the_cycles_give_no_growth": {"left_on_each_nm2": {"Al(C2H5)*": 4.6, "CHCHCH*": 4.0, "Ni*": 3.6, "Al*": 0.14}, "most_limiting_step": "None was confirmed. Making C2H5* → C2H4* + H* ten times faster both ways raises the growth a few cycles later from 0.011 to 0.073, the most of 7 tried that pile up no residue, but that gain fades. Over the last 20 of 200 more cycles the mean growth is 0.00038 with that haste, and 0.008 without. No other step was followed so long."}}, "rev-vdW-DF2, if every adsorbate crowds every other": {"50 to 100 °C": "no growth of NiAl", "125 to 175 °C": "no growth of NiAl, with solid C favoured", "200 to 525 °C": "no growth of NiAl, with solid C favoured; the co-reactant by itself, from the clean face, goes on depositing its own metal", "550 to 650 °C": "unlimited growth, off the film's composition, with solid C favoured; the co-reactant by itself, from the clean face, goes on depositing its own metal"}}, "one_simulated_cycle": {"about": "Cycle 100 of rev-vdW-DF2's simulation at 400 °C, on each nm². Only the largest amounts are given.", "doses": [{"dose": "Ni(CH2CHCH2)2", "gases_given_off_less_taken_up": {}, "left_after_its_purge": {"Al*": 6.4, "CHCHCH*": 5.3, "Al(C2H5)*": 4.7}, "change_in_solids": {}}, {"dose": "Al(C2H5)3", "gases_given_off_less_taken_up": {"C2H4(g)": 0.089, "H2(g)": 0.043, "Al(C2H5)3(g)": -0.031}, "left_after_its_purge": {"Al*": 6.4, "CHCHCH*": 5.3, "Al(C2H5)*": 4.7}, "change_in_solids": {}}]}, "simulated_window_up_to_400_°C": {"rev-vdW-DF2": "none", "r²SCAN+rVV10": "none", "optB88-vdW": "none", "RPBE": "none", "agreement": "No functional has one.", "rev-vdW-DF2, if every adsorbate crowds every other": "none"}}